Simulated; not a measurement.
{"formula": "Mg2Ni3Ga2", "space_group": "R-3m", "property": "plasma frequency and Fermi velocity", "method": {"name": "r²SCAN", "program": "The DFT code and BoltzTraP2 26.3.1", "known_error": "In our tests on 28 metals, its plasma frequencies missed the measured ones by 13% in the median and were mostly too high, most of all in the magnets Fe and FeSn, at 1.7 and 2.6 times the measured."}, "notes": ["BoltzTraP2 interpolated the bands from 213 irreducible k-points. The sums over the Fermi surface are at 300 K, without spin–orbit coupling. The plasma frequency is Drude's, unscreened. All electrons are taken to have one mean free path λ, which isn't calculated. Correlations that make electrons heavier are left out."], "structure": {"cell": {"a": 4.206, "c": 19.282}, "sites": [["Mg", "6c", 0, 0, 0.3827], ["Ni", "3a", 0, 0, 0], ["Ni", "6c", 0, 0, 0.2489], ["Ga", "6c", 0, 0, 0.1265]], "relaxed_in": "r²SCAN", "starting_structure": "a calculated one from the Alexandria database"}, "values": {"plasma_frequency_eV": 5.04, "rms_fermi_velocity_1e5_m_per_s": 6.15, "resistivity_times_mean_free_path_1e-16_ohm_m2": 12.2, "lowest_plasma_frequency_eV": 4.7, "highest_plasma_frequency_eV": 5.19, "resistivity_times_mean_free_path_along_best_axis_1e-16_ohm_m2": 11.7, "resistivity_times_mean_free_path_along_worst_axis_1e-16_ohm_m2": 13.4}, "ground_state": {"method": "r²SCAN", "program": "dft", "energy_above_hull_meV_per_atom": 109, "magnetic_order": "none"}, "notes_on_the_results": {"notes": ["The plasma frequency is 5.19 eV in the ab plane and 4.70 along c, with a root mean square of 5.04. On their own k-mesh, these sums have 0.36 states per eV and atom at the Fermi level.", "The resistivity times λ is 11.7 × 10⁻¹⁶ Ω m² in the ab plane and 13.4 along c, with a harmonic mean of 12.2."]}, "run_times": {"this_property": ["r²SCAN single point with band energies, 2 runs (7 atoms, 500 k-points): 16 s (bands at 98 k-points) and 21 s (bands at 213 k-points) on 4 vCPUs (Intel Xeon).", "r²SCAN single point with band energies (7 atoms, 500 k-points, bands at 320 k-points): 9 s on 16 vCPUs (Intel Xeon).", "BoltzTraP2, band interpolation and Boltzmann transport, 2 runs (7 atoms, 5 bands): 7 s (98 irreducible k-points) and 8 s (213 irreducible k-points) on 4 vCPUs (Intel Xeon).", "Together these used 5.9 vCPU-minutes."]}}